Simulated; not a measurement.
{"material": "amorphous Nb₀.₆Ta₀.₄O₂.₅ on 4H-SiC", "family": "amorphous insulators on GaN and silicon carbide", "design": {"channel": "4H-SiC", "host": "Nb", "guest": "Ta", "share": 0.4, "nitrogen": 0}, "what": "one periodic stack of amorphous Nb₀.₆Ta₀.₄O₂.₅ and 4H-SiC(0001), with two interfaces", "formula": "Nb17Ta11C120H24O82Si120", "method": "Quenched from the melt with the learned potential PET-MAD, and partly relaxed in r²SCAN with the channel's inner planes held. The barriers use this stack's line-up, HSE06 edges for the channel, and dielectric-dependent PBE0 edges for the vibrating glass. The channel is two mirrored halves, whose backs are capped with hydrogen and face each other across a gap.", "check_against_measurements": {"summary": "Barriers for holes were compared with 18 photoemission values from three groups, mostly of simple oxides on GaN. A change of insulator within one group's values was 0.63 eV off, against 1.03 eV for predicting no change, but among the metal oxides alone it was hardly better than predicting no change. Barriers for electrons failed the same check (1.6 eV off, no better than no change), and oxynitrides, the interface's own dipole and the other properties are unchecked.", "properties": {"barrier for holes": {"bar": "missed, with an error in a change of 0.63 eV, where 0.5 was allowed and predicting no change gives 1.03", "least_change_taken_as_resolved": "0.65 eV"}}, "failed": {"barrier for electrons": "an error in a change of 1.63 eV, against a bar of 0.50 and 1.60 for predicting no change"}}, "known_limit": "Against 12 measured cases on GaN and SiC, ten of this method's conduction edges were within about 0.8 eV, as often high as low. MgO's was about 3 eV too low, and that of an oxide of Al and Ti 1.5 eV too high. So a change in the barrier for electrons between insulators was no better than predicting none.", "caveats": ["By our own rule, a cell is partly crystallised if its cations' strongest Bragg peak is over half a perfect crystal's. Glassy ones have 0.15 to 0.4 of it, and some lie between.", "The hybrid's gaps of these glasses can miss those of real films by about 2 eV either way. Silica's is 9.9 eV against a measured 8.9 (Afanas'ev and Stesmans, 2000), and MgO's barriers on GaN are 2.3 eV for holes and 0.1 for electrons, against a measured 1.2 and 2.8 (Supardan and colleagues, 2019)."], "quench_ps": 13.8, "partly_crystallised": false, "strongest_bragg_peak_of_the_cations": 0.324, "barriers_ev": {"electrons": -0.107, "holes": 2.025}, "r2scan_gap_at_one_k_point_ev": 1.803, "largest_force_left_ev_angstrom": 0.072, "structure_from_learned_potential": {"lattice_angstrom": [[9.228, 5.328, 0.0], [-9.228, 5.328, 0.0], [0.0, 0.0, 48.039]], "sites_fractional": [["Si", 0.0003, 0.4999, 0.5702], ["Si", 0.1669, 0.8386, 0.5709], ["Si", 0.9975, 0.9983, 0.5688], ["Si", 0.172, 0.3384, 0.5683], ["Si", 0.3367, 0.6686, 0.5705], ["Si", 0.334, 0.1688, 0.5707], ["Si", 0.4996, 0.5026, 0.5711], ["Si", 0.6658, 0.8404, 0.5721], ["Si", 0.5006, 0.0013, 0.5705], ["Si", 0.6719, 0.338, 0.5714], ["Si", 0.8341, 0.6663, 0.5713], ["Si", 0.8425, 0.1717, 0.5713], ["C", 0.1679, 0.6697, 0.559], ["C", 0.3349, 0.003, 0.5576], ["C", 0.1671, 0.1671, 0.557], ["C", 0.3372, 0.5041, 0.5562], ["C", 0.5004, 0.8357, 0.5571], ["C", 0.502, 0.3355, 0.5587], ["C", 0.6682, 0.6711, 0.5594], ["C", 0.8331, 0.0019, 0.5575], ["C", 0.6709, 0.1692, 0.559], ["C", 0.8356, 0.5024, 0.5569], ["C", 0.9988, 0.8321, 0.557], ["C", 0.0036, 0.337, 0.5567], ["Si", 0.1668, 0.6673, 0.5186], ["Si", 0.3336, 0.0005, 0.5182], ["Si", 0.1668, 0.1666, 0.5178], ["Si", 0.3344, 0.501, 0.5176], ["Si", 0.5002, 0.8336, 0.5182], ["Si", 0.5003, 0.3337, 0.5186], ["Si", 0.6669, 0.6677, 0.5189], ["Si", 0.8327, 0.0001, 0.5182], ["Si", 0.6676, 0.1671, 0.5188], ["Si", 0.8337, 0.5005, 0.518], ["Si", 0.9994, 0.8325, 0.518], ["Si", 0.0001, 0.3339, 0.5177], ["C", 0.1667, 0.5, 0.5051], ["C", 0.3333, 0.8333, 0.5051], ["C", 0.1667, 1.0, 0.5051], ["C", 0.3333, 0.3333, 0.5051], ["C", 0.5, 0.6667, 0.5051], ["C", 0.5, 0.1667, 0.5051], ["C", 0.6667, 0.5, 0.5051], ["C", 0.8333, 0.8333, 0.5051], ["C", 0.6667, 1.0, 0.5051], ["C", 0.8333, 0.3333, 0.5051], ["C", 0.0, 0.6667, 0.5051], ["C", 0.0, 0.1667, 0.5051], ["Si", 0.1667, 0.5, 0.4656], ["Si", 0.3333, 0.8333, 0.4656], ["Si", 0.1667, 1.0, 0.4656], ["Si", 0.3333, 0.3333, 0.4656], ["Si", 0.5, 0.6667, 0.4656], ["Si", 0.5, 0.1667, 0.4656], ["Si", 0.6667, 0.5, 0.4656], ["Si", 0.8333, 0.8333, 0.4656], ["Si", 0.6667, 1.0, 0.4656], ["Si", 0.8333, 0.3333, 0.4656], ["Si", 0.0, 0.6667, 0.4656], ["Si", 0.0, 0.1667, 0.4656], ["C", 0.1667, 0.6667, 0.4525], ["C", 0.3333, 0.0, 0.4525], ["C", 0.1667, 0.1667, 0.4525], ["C", 0.3333, 0.5, 0.4525], ["C", 0.5, 0.8333, 0.4525], ["C", 0.5, 0.3333, 0.4525], ["C", 0.6667, 0.6667, 0.4525], ["C", 0.8333, 0.0, 0.4525], ["C", 0.6667, 0.1667, 0.4525], ["C", 0.8333, 0.5, 0.4525], ["C", 0.0, 0.8333, 0.4525], ["C", 0.0, 0.3333, 0.4525], ["Si", 0.1667, 0.6667, 0.4132], ["Si", 0.3333, 0.0, 0.4132], ["Si", 0.1667, 0.1667, 0.4132], ["Si", 0.3333, 0.5, 0.4132], ["Si", 0.5, 0.8333, 0.4132], ["Si", 0.5, 0.3333, 0.4132], ["Si", 0.6667, 0.6667, 0.4132], ["Si", 0.8333, 0.0, 0.4132], ["Si", 0.6667, 0.1667, 0.4132], ["Si", 0.8333, 0.5, 0.4132], ["Si", 0.0, 0.8333, 0.4132], ["Si", 0.0, 0.3333, 0.4132], ["C", 1.0, 0.5, 0.4002], ["C", 0.1667, 0.8333, 0.4002], ["C", 0.0, 0.0, 0.4002], ["C", 0.1667, 0.3333, 0.4002], ["C", 0.3333, 0.6667, 0.4002], ["C", 0.3333, 0.1667, 0.4002], ["C", 0.5, 0.5, 0.4002], ["C", 0.6667, 0.8333, 0.4002], ["C", 0.5, 1.0, 0.4002], ["C", 0.6667, 0.3333, 0.4002], ["C", 0.8333, 0.6667, 0.4002], ["C", 0.8333, 0.1667, 0.4002], ["Si", 1.0, 0.5, 0.3608], ["Si", 0.1667, 0.8333, 0.3608], ["Si", 0.0, 0.0, 0.3608], ["Si", 0.1667, 0.3333, 0.3608], ["Si", 0.3333, 0.6667, 0.3608], ["Si", 0.3333, 0.1667, 0.3608], ["Si", 0.5, 0.5, 0.3608], ["Si", 0.6667, 0.8333, 0.3608], ["Si", 0.5, 1.0, 0.3608], ["Si", 0.6667, 0.3333, 0.3608], ["Si", 0.8333, 0.6667, 0.3608], ["Si", 0.8333, 0.1667, 0.3608], ["C", 0.1667, 0.6667, 0.3477], ["C", 0.3333, 0.0, 0.3477], ["C", 0.1667, 0.1667, 0.3477], ["C", 0.3333, 0.5, 0.3477], ["C", 0.5, 0.8333, 0.3477], ["C", 0.5, 0.3333, 0.3477], ["C", 0.6667, 0.6667, 0.3477], ["C", 0.8333, 0.0, 0.3477], ["C", 0.6667, 0.1667, 0.3477], ["C", 0.8333, 0.5, 0.3477], ["C", 0.0, 0.8333, 0.3477], ["C", 0.0, 0.3333, 0.3477], ["H", 0.1667, 0.6667, 0.3254], ["H", 0.3333, 0.0, 0.3254], ["H", 0.1667, 0.1667, 0.3254], ["H", 0.3333, 0.5, 0.3254], ["H", 0.5, 0.8333, 0.3254], ["H", 0.5, 0.3333, 0.3254], ["H", 0.6667, 0.6667, 0.3254], ["H", 0.8333, 0.0, 0.3254], ["H", 0.6667, 0.1667, 0.3254], ["H", 0.8333, 0.5, 0.3254], ["H", 0.0, 0.8333, 0.3254], ["H", 0.0, 0.3333, 0.3254], ["Si", 0.9993, 0.5024, 0.0002], ["Si", 0.1654, 0.8338, 0.0005], ["Si", 0.0032, 0.0027, 0.9996], ["Si", 0.165, 0.3367, 0.9996], ["Si", 0.3283, 0.6644, 0.9986], ["Si", 0.333, 0.1698, 0.0007], ["Si", 0.5015, 0.5047, 0.9963], ["Si", 0.6681, 0.8386, 0.9991], ["Si", 0.5021, 0.0035, 0.0001], ["Si", 0.6643, 0.3337, 0.0011], ["Si", 0.8362, 0.6691, 0.9997], ["Si", 0.8339, 0.169, 0.0006], ["C", 0.1662, 0.6681, 0.0135], ["C", 0.3341, 0.0017, 0.0128], ["C", 0.1671, 0.1705, 0.0129], ["C", 0.3352, 0.5017, 0.0119], ["C", 0.498, 0.8334, 0.0119], ["C", 0.4987, 0.3383, 0.0127], ["C", 0.6671, 0.6695, 0.0111], ["C", 0.8352, 0.0018, 0.0129], ["C", 0.6668, 0.1677, 0.014], ["C", 0.8324, 0.501, 0.0132], ["C", 0.0005, 0.8356, 0.0136], ["C", 0.9993, 0.3358, 0.0133], ["Si", 0.1668, 0.6668, 0.0524], ["Si", 0.3336, 0.0001, 0.0523], ["Si", 0.1667, 0.1676, 0.0522], ["Si", 0.3343, 0.5002, 0.0516], ["Si", 0.4993, 0.833, 0.0518], ["Si", 0.4994, 0.335, 0.0521], ["Si", 0.6663, 0.6668, 0.0514], ["Si", 0.8337, 1.0, 0.0522], ["Si", 0.6667, 0.1667, 0.0527], ["Si", 0.8334, 0.5002, 0.0523], ["Si", 0.9999, 0.8337, 0.0524], ["Si", 0.9999, 0.3339, 0.0524], ["C", 0.1667, 0.5, 0.0654], ["C", 0.3333, 0.8333, 0.0654], ["C", 0.1667, 1.0, 0.0654], ["C", 0.3333, 0.3333, 0.0654], ["C", 0.5, 0.6667, 0.0654], ["C", 0.5, 0.1667, 0.0654], ["C", 0.6667, 0.5, 0.0654], ["C", 0.8333, 0.8333, 0.0654], ["C", 0.6667, 1.0, 0.0654], ["C", 0.8333, 0.3333, 0.0654], ["C", 0.0, 0.6667, 0.0654], ["C", 0.0, 0.1667, 0.0654], ["Si", 0.1667, 0.5, 0.1048], ["Si", 0.3333, 0.8333, 0.1048], ["Si", 0.1667, 1.0, 0.1048], ["Si", 0.3333, 0.3333, 0.1048], ["Si", 0.5, 0.6667, 0.1048], ["Si", 0.5, 0.1667, 0.1048], ["Si", 0.6667, 0.5, 0.1048], ["Si", 0.8333, 0.8333, 0.1048], ["Si", 0.6667, 1.0, 0.1048], ["Si", 0.8333, 0.3333, 0.1048], ["Si", 0.0, 0.6667, 0.1048], ["Si", 0.0, 0.1667, 0.1048], ["C", 0.1667, 0.6667, 0.118], ["C", 0.3333, 0.0, 0.118], ["C", 0.1667, 0.1667, 0.118], ["C", 0.3333, 0.5, 0.118], ["C", 0.5, 0.8333, 0.118], ["C", 0.5, 0.3333, 0.118], ["C", 0.6667, 0.6667, 0.118], ["C", 0.8333, 0.0, 0.118], ["C", 0.6667, 0.1667, 0.118], ["C", 0.8333, 0.5, 0.118], ["C", 0.0, 0.8333, 0.118], ["C", 0.0, 0.3333, 0.118], ["Si", 0.1667, 0.6667, 0.1572], ["Si", 0.3333, 0.0, 0.1572], ["Si", 0.1667, 0.1667, 0.1572], ["Si", 0.3333, 0.5, 0.1572], ["Si", 0.5, 0.8333, 0.1572], ["Si", 0.5, 0.3333, 0.1572], ["Si", 0.6667, 0.6667, 0.1572], ["Si", 0.8333, 0.0, 0.1572], ["Si", 0.6667, 0.1667, 0.1572], ["Si", 0.8333, 0.5, 0.1572], ["Si", 0.0, 0.8333, 0.1572], ["Si", 0.0, 0.3333, 0.1572], ["C", 1.0, 0.5, 0.1702], ["C", 0.1667, 0.8333, 0.1702], ["C", 0.0, 0.0, 0.1702], ["C", 0.1667, 0.3333, 0.1702], ["C", 0.3333, 0.6667, 0.1702], ["C", 0.3333, 0.1667, 0.1702], ["C", 0.5, 0.5, 0.1702], ["C", 0.6667, 0.8333, 0.1702], ["C", 0.5, 1.0, 0.1702], ["C", 0.6667, 0.3333, 0.1702], ["C", 0.8333, 0.6667, 0.1702], ["C", 0.8333, 0.1667, 0.1702], ["Si", 1.0, 0.5, 0.2096], ["Si", 0.1667, 0.8333, 0.2096], ["Si", 0.0, 0.0, 0.2096], ["Si", 0.1667, 0.3333, 0.2096], ["Si", 0.3333, 0.6667, 0.2096], ["Si", 0.3333, 0.1667, 0.2096], ["Si", 0.5, 0.5, 0.2096], ["Si", 0.6667, 0.8333, 0.2096], ["Si", 0.5, 1.0, 0.2096], ["Si", 0.6667, 0.3333, 0.2096], ["Si", 0.8333, 0.6667, 0.2096], ["Si", 0.8333, 0.1667, 0.2096], ["C", 0.1667, 0.6667, 0.2228], ["C", 0.3333, 0.0, 0.2228], ["C", 0.1667, 0.1667, 0.2228], ["C", 0.3333, 0.5, 0.2228], ["C", 0.5, 0.8333, 0.2228], ["C", 0.5, 0.3333, 0.2228], ["C", 0.6667, 0.6667, 0.2228], ["C", 0.8333, 0.0, 0.2228], ["C", 0.6667, 0.1667, 0.2228], ["C", 0.8333, 0.5, 0.2228], ["C", 0.0, 0.8333, 0.2228], ["C", 0.0, 0.3333, 0.2228], ["H", 0.1667, 0.6667, 0.2451], ["H", 0.3333, 0.0, 0.2451], ["H", 0.1667, 0.1667, 0.2451], ["H", 0.3333, 0.5, 0.2451], ["H", 0.5, 0.8333, 0.2451], ["H", 0.5, 0.3333, 0.2451], ["H", 0.6667, 0.6667, 0.2451], ["H", 0.8333, 0.0, 0.2451], ["H", 0.6667, 0.1667, 0.2451], ["H", 0.8333, 0.5, 0.2451], ["H", 0.0, 0.8333, 0.2451], ["H", 0.0, 0.3333, 0.2451], ["O", 0.1931, 0.3955, 0.7133], ["O", 0.1532, 0.8274, 0.9664], ["O", 0.6423, 0.3185, 0.9679], ["Ta", 0.0051, 0.6886, 0.9403], ["Nb", 0.8548, 0.5106, 0.6285], ["Nb", 0.4033, 0.9383, 0.8413], ["O", 0.1747, 0.4604, 0.6469], ["Nb", 0.7577, 0.2429, 0.6836], ["O", 0.8353, 0.5271, 0.9193], ["O", 0.3786, 0.123, 0.7577], ["O", 0.563, 0.4401, 0.7732], ["Nb", 0.3689, 0.5338, 0.6324], ["O", 0.159, 0.1624, 0.914], ["O", 0.4949, 0.7044, 0.6502], ["O", 0.3185, 0.498, 0.9172], ["O", 0.8809, 0.1859, 0.6047], ["O", 0.7892, 0.9166, 0.8555], ["O", 0.6634, 0.3075, 0.8769], ["O", 0.5445, 0.9158, 0.859], ["O", 0.1528, 0.3489, 0.9658], ["Ta", 0.5856, 0.8532, 0.7679], ["O", 0.5087, 0.5181, 0.9615], ["O", 0.0084, 0.6473, 0.6527], ["O", 0.5697, 0.1872, 0.7013], ["O", 0.029, 0.8447, 0.9188], ["O", 0.788, 0.0571, 0.7774], ["O", 0.349, 0.666, 0.6044], ["O", 0.3376, 0.0385, 0.9226], ["O", 0.6307, 0.7062, 0.9057], ["O", 0.3182, 0.158, 0.6053], ["Nb", 0.4231, 0.0605, 0.7253], ["O", 0.0235, 0.0118, 0.966], ["O", 0.0095, 0.1672, 0.8211], ["Nb", 0.1586, 0.035, 0.9355], ["O", 0.8551, 0.6702, 0.9662], ["O", 0.8374, 0.6514, 0.6059], ["Nb", 0.1154, 0.5713, 0.8497], ["O", 0.5036, 0.3355, 0.9227], ["O", 0.906, 0.4139, 0.7037], ["O", 0.6583, 0.8647, 0.6058], ["O", 0.5371, 0.8942, 0.9145], ["O", 0.5561, 0.3471, 0.8264], ["O", 0.5119, 0.4652, 0.881], ["Ta", 0.5029, 0.1813, 0.9409], ["O", 0.3336, 0.162, 0.9664], ["O", 0.3393, 0.7904, 0.807], ["O", 0.6372, 0.0408, 0.6582], ["O", 0.3044, 0.239, 0.7987], ["O", 0.518, 0.0201, 0.9654], ["O", 0.2054, 0.4642, 0.8488], ["O", 0.1619, 0.8647, 0.6045], ["O", 0.6734, 0.1866, 0.923], ["O", 0.9096, 0.8713, 0.8052], ["O", 0.135, 0.6403, 0.9214], ["O", 0.4127, 0.6844, 0.7624], ["O", 0.9451, 0.4687, 0.8697], ["Nb", 0.3477, 0.3681, 0.699], ["O", 0.6957, 0.3604, 0.6048], ["O", 0.522, 0.5081, 0.7151], ["Ta", 0.4873, 0.2434, 0.7902], ["O", 0.7794, 0.1464, 0.7167], ["O", 0.8063, 0.0177, 0.9106], ["Nb", 0.0813, 0.4861, 0.7225], ["O", 0.8225, 0.1583, 0.9668], ["Ta", 0.6615, 0.8771, 0.8876], ["Nb", 0.236, 0.623, 0.7862], ["O", 0.2466, 0.4598, 0.796], ["Nb", 0.8344, 0.9689, 0.817], ["Ta", 0.0346, 0.2731, 0.6326], ["O", 0.6256, 0.8433, 0.8052], ["O", 0.304, 0.6424, 0.965], ["Nb", 0.2066, 0.3018, 0.8231], ["O", 0.23, 0.7733, 0.857], ["O", 0.9946, 0.9861, 0.603], ["Nb", 0.5391, 0.8961, 0.6337], ["O", 0.694, 0.7819, 0.7504], ["O", 0.1496, 0.9393, 0.6604], ["O", 0.2782, 0.9092, 0.706], ["O", 0.2914, 0.2633, 0.8528], ["O", 0.9053, 0.2398, 0.6619], ["O", 0.988, 0.486, 0.6051], ["O", 0.973, 0.3472, 0.7545], ["Ta", 0.4908, 0.2988, 0.8623], ["O", 0.6667, 0.2604, 0.7707], ["O", 0.6684, 0.8625, 0.9651], ["Ta", 0.4986, 0.5148, 0.9199], ["Ta", 0.6527, 0.5817, 0.7459], ["O", 0.4846, 0.5036, 0.6051], ["Nb", 0.1542, 0.0182, 0.6259], ["Ta", 0.6857, 0.0145, 0.9414], ["O", 0.4967, 0.9933, 0.6046], ["Ta", 0.7848, 0.1975, 0.7546], ["O", 0.5377, 0.9838, 0.7458], ["O", 0.0076, 0.5152, 0.9661], ["O", 0.1783, 0.6372, 0.6959], ["O", 0.3401, 0.8317, 0.6499], ["O", 0.7494, 0.3845, 0.6584], ["O", 0.1845, 0.3518, 0.602], ["Nb", 0.1866, 0.7823, 0.6718], ["O", 0.3975, 0.0829, 0.8622], ["O", 0.8107, 0.5859, 0.7359], ["O", 0.0681, 0.5633, 0.8127], ["O", 0.3282, 0.1972, 0.7075], ["Nb", 0.1592, 0.4907, 0.9392], ["O", 0.3843, 0.4063, 0.6611], ["O", 0.1431, 0.6244, 0.7523], ["Nb", 0.8258, 0.3721, 0.9021], ["O", 0.9816, 0.3551, 0.9182], ["O", 0.468, 0.0743, 0.81], ["O", 0.1058, 0.1568, 0.6447]]}, "structure_after_r2scan": {"lattice_angstrom": [[9.228, 5.328, 0.0], [-9.228, 5.328, 0.0], [0.0, 0.0, 48.039]], "sites_fractional": [["Si", 0.9977, 0.4962, 0.5702], ["Si", 0.1649, 0.8338, 0.5705], ["Si", 0.9972, 0.9954, 0.5694], ["Si", 0.17, 0.3336, 0.5687], ["Si", 0.3351, 0.6645, 0.5707], ["Si", 0.3323, 0.164, 0.5707], ["Si", 0.4977, 0.4976, 0.5706], ["Si", 0.664, 0.8346, 0.5716], ["Si", 0.4974, 0.9955, 0.5705], ["Si", 0.6684, 0.3334, 0.5708], ["Si", 0.8317, 0.6616, 0.5714], ["Si", 0.8407, 0.1674, 0.5716], ["C", 0.1665, 0.6657, 0.559], ["C", 0.3332, 0.999, 0.5574], ["C", 0.1659, 0.1638, 0.5572], ["C", 0.3346, 0.4999, 0.5565], ["C", 0.4987, 0.8314, 0.557], ["C", 0.4995, 0.3312, 0.5583], ["C", 0.6664, 0.6666, 0.5591], ["C", 0.8321, 0.9982, 0.5578], ["C", 0.6686, 0.1646, 0.5592], ["C", 0.8335, 0.4986, 0.5568], ["C", 0.9968, 0.8288, 0.5573], ["C", 0.0021, 0.3335, 0.557], ["Si", 0.1666, 0.6665, 0.5186], ["Si", 0.3333, 0.9999, 0.5181], ["Si", 0.1666, 0.166, 0.5179], ["Si", 0.3338, 0.5004, 0.5177], ["Si", 0.4998, 0.8328, 0.5181], ["Si", 0.4997, 0.3327, 0.5184], ["Si", 0.6667, 0.6669, 0.5188], ["Si", 0.8327, 0.9995, 0.5183], ["Si", 0.6673, 0.1662, 0.5188], ["Si", 0.8335, 0.5, 0.518], ["Si", 0.999, 0.832, 0.5181], ["Si", 1.0, 0.3333, 0.5179], ["C", 0.1667, 0.5, 0.5051], ["C", 0.3333, 0.8333, 0.5051], ["C", 0.1667, 1.0, 0.5051], ["C", 0.3333, 0.3333, 0.5051], ["C", 0.5, 0.6667, 0.5051], ["C", 0.5, 0.1667, 0.5051], ["C", 0.6667, 0.5, 0.5051], ["C", 0.8333, 0.8333, 0.5051], ["C", 0.6667, 1.0, 0.5051], ["C", 0.8333, 0.3333, 0.5051], ["C", 0.0, 0.6667, 0.5051], ["C", 0.0, 0.1667, 0.5051], ["Si", 0.1667, 0.5, 0.4656], ["Si", 0.3333, 0.8333, 0.4656], ["Si", 0.1667, 1.0, 0.4656], ["Si", 0.3333, 0.3333, 0.4656], ["Si", 0.5, 0.6667, 0.4656], ["Si", 0.5, 0.1667, 0.4656], ["Si", 0.6667, 0.5, 0.4656], ["Si", 0.8333, 0.8333, 0.4656], ["Si", 0.6667, 1.0, 0.4656], ["Si", 0.8333, 0.3333, 0.4656], ["Si", 0.0, 0.6667, 0.4656], ["Si", 0.0, 0.1667, 0.4656], ["C", 0.1667, 0.6667, 0.4525], ["C", 0.3333, 0.0, 0.4525], ["C", 0.1667, 0.1667, 0.4525], ["C", 0.3333, 0.5, 0.4525], ["C", 0.5, 0.8333, 0.4525], ["C", 0.5, 0.3333, 0.4525], ["C", 0.6667, 0.6667, 0.4525], ["C", 0.8333, 0.0, 0.4525], ["C", 0.6667, 0.1667, 0.4525], ["C", 0.8333, 0.5, 0.4525], ["C", 0.0, 0.8333, 0.4525], ["C", 0.0, 0.3333, 0.4525], ["Si", 0.1667, 0.6667, 0.4132], ["Si", 0.3333, 0.0, 0.4132], ["Si", 0.1667, 0.1667, 0.4132], ["Si", 0.3333, 0.5, 0.4132], ["Si", 0.5, 0.8333, 0.4132], ["Si", 0.5, 0.3333, 0.4132], ["Si", 0.6667, 0.6667, 0.4132], ["Si", 0.8333, 0.0, 0.4132], ["Si", 0.6667, 0.1667, 0.4132], ["Si", 0.8333, 0.5, 0.4132], ["Si", 0.0, 0.8333, 0.4132], ["Si", 0.0, 0.3333, 0.4132], ["C", 1.0, 0.5, 0.4002], ["C", 0.1667, 0.8333, 0.4002], ["C", 0.0, 0.0, 0.4002], ["C", 0.1667, 0.3333, 0.4002], ["C", 0.3333, 0.6667, 0.4002], ["C", 0.3333, 0.1667, 0.4002], ["C", 0.5, 0.5, 0.4002], ["C", 0.6667, 0.8333, 0.4002], ["C", 0.5, 1.0, 0.4002], ["C", 0.6667, 0.3333, 0.4002], ["C", 0.8333, 0.6667, 0.4002], ["C", 0.8333, 0.1667, 0.4002], ["Si", 1.0, 0.5, 0.3608], ["Si", 0.1667, 0.8333, 0.3608], ["Si", 0.0, 0.0, 0.3608], ["Si", 0.1667, 0.3333, 0.3608], ["Si", 0.3333, 0.6667, 0.3608], ["Si", 0.3333, 0.1667, 0.3608], ["Si", 0.5, 0.5, 0.3608], ["Si", 0.6667, 0.8333, 0.3608], ["Si", 0.5, 1.0, 0.3608], ["Si", 0.6667, 0.3333, 0.3608], ["Si", 0.8333, 0.6667, 0.3608], ["Si", 0.8333, 0.1667, 0.3608], ["C", 0.1667, 0.6667, 0.3477], ["C", 0.3333, 0.0, 0.3477], ["C", 0.1667, 0.1667, 0.3477], ["C", 0.3333, 0.5, 0.3477], ["C", 0.5, 0.8333, 0.3477], ["C", 0.5, 0.3333, 0.3477], ["C", 0.6667, 0.6667, 0.3477], ["C", 0.8333, 0.0, 0.3477], ["C", 0.6667, 0.1667, 0.3477], ["C", 0.8333, 0.5, 0.3477], ["C", 0.0, 0.8333, 0.3477], ["C", 0.0, 0.3333, 0.3477], ["H", 0.1667, 0.6667, 0.3254], ["H", 0.3333, 0.0, 0.3254], ["H", 0.1667, 0.1667, 0.3254], ["H", 0.3333, 0.5, 0.3254], ["H", 0.5, 0.8333, 0.3254], ["H", 0.5, 0.3333, 0.3254], ["H", 0.6667, 0.6667, 0.3254], ["H", 0.8333, 0.0, 0.3254], ["H", 0.6667, 0.1667, 0.3254], ["H", 0.8333, 0.5, 0.3254], ["H", 0.0, 0.8333, 0.3254], ["H", 0.0, 0.3333, 0.3254], ["Si", 0.9991, 0.5015, 0.0005], ["Si", 0.165, 0.8328, 0.0007], ["Si", 0.0031, 0.002, 0.9999], ["Si", 0.1646, 0.3357, 0.9999], ["Si", 0.3286, 0.6639, 0.9991], ["Si", 0.3332, 0.169, 0.0007], ["Si", 0.5007, 0.5027, 0.9968], ["Si", 0.6682, 0.8378, 0.9995], ["Si", 0.5023, 0.0028, 0.0001], ["Si", 0.6636, 0.3328, 0.0009], ["Si", 0.8359, 0.6679, 0.9998], ["Si", 0.834, 0.1683, 0.0008], ["C", 0.1662, 0.6675, 0.0135], ["C", 0.334, 0.0009, 0.0126], ["C", 0.1674, 0.17, 0.0129], ["C", 0.335, 0.5008, 0.012], ["C", 0.498, 0.8329, 0.0119], ["C", 0.4987, 0.3371, 0.0128], ["C", 0.667, 0.6686, 0.011], ["C", 0.8353, 0.0013, 0.013], ["C", 0.6669, 0.1675, 0.0138], ["C", 0.8318, 0.4997, 0.013], ["C", 0.0, 0.8346, 0.0136], ["C", 0.9991, 0.335, 0.0133], ["Si", 0.1666, 0.6667, 0.0525], ["Si", 0.3335, 0.9999, 0.0523], ["Si", 0.1669, 0.1676, 0.0523], ["Si", 0.334, 0.4999, 0.0517], ["Si", 0.4992, 0.8329, 0.0519], ["Si", 0.4993, 0.3346, 0.0521], ["Si", 0.6664, 0.6667, 0.0515], ["Si", 0.8338, 0.9999, 0.0522], ["Si", 0.6667, 0.1667, 0.0526], ["Si", 0.8332, 0.4998, 0.0523], ["Si", 0.9997, 0.8334, 0.0524], ["Si", 0.9997, 0.3336, 0.0524], ["C", 0.1667, 0.5, 0.0654], ["C", 0.3333, 0.8333, 0.0654], ["C", 0.1667, 1.0, 0.0654], ["C", 0.3333, 0.3333, 0.0654], ["C", 0.5, 0.6667, 0.0654], ["C", 0.5, 0.1667, 0.0654], ["C", 0.6667, 0.5, 0.0654], ["C", 0.8333, 0.8333, 0.0654], ["C", 0.6667, 1.0, 0.0654], ["C", 0.8333, 0.3333, 0.0654], ["C", 0.0, 0.6667, 0.0654], ["C", 0.0, 0.1667, 0.0654], ["Si", 0.1667, 0.5, 0.1048], ["Si", 0.3333, 0.8333, 0.1048], ["Si", 0.1667, 1.0, 0.1048], ["Si", 0.3333, 0.3333, 0.1048], ["Si", 0.5, 0.6667, 0.1048], ["Si", 0.5, 0.1667, 0.1048], ["Si", 0.6667, 0.5, 0.1048], ["Si", 0.8333, 0.8333, 0.1048], ["Si", 0.6667, 1.0, 0.1048], ["Si", 0.8333, 0.3333, 0.1048], ["Si", 0.0, 0.6667, 0.1048], ["Si", 0.0, 0.1667, 0.1048], ["C", 0.1667, 0.6667, 0.118], ["C", 0.3333, 0.0, 0.118], ["C", 0.1667, 0.1667, 0.118], ["C", 0.3333, 0.5, 0.118], ["C", 0.5, 0.8333, 0.118], ["C", 0.5, 0.3333, 0.118], ["C", 0.6667, 0.6667, 0.118], ["C", 0.8333, 0.0, 0.118], ["C", 0.6667, 0.1667, 0.118], ["C", 0.8333, 0.5, 0.118], ["C", 0.0, 0.8333, 0.118], ["C", 0.0, 0.3333, 0.118], ["Si", 0.1667, 0.6667, 0.1572], ["Si", 0.3333, 0.0, 0.1572], ["Si", 0.1667, 0.1667, 0.1572], ["Si", 0.3333, 0.5, 0.1572], ["Si", 0.5, 0.8333, 0.1572], ["Si", 0.5, 0.3333, 0.1572], ["Si", 0.6667, 0.6667, 0.1572], ["Si", 0.8333, 0.0, 0.1572], ["Si", 0.6667, 0.1667, 0.1572], ["Si", 0.8333, 0.5, 0.1572], ["Si", 0.0, 0.8333, 0.1572], ["Si", 0.0, 0.3333, 0.1572], ["C", 1.0, 0.5, 0.1702], ["C", 0.1667, 0.8333, 0.1702], ["C", 0.0, 0.0, 0.1702], ["C", 0.1667, 0.3333, 0.1702], ["C", 0.3333, 0.6667, 0.1702], ["C", 0.3333, 0.1667, 0.1702], ["C", 0.5, 0.5, 0.1702], ["C", 0.6667, 0.8333, 0.1702], ["C", 0.5, 1.0, 0.1702], ["C", 0.6667, 0.3333, 0.1702], ["C", 0.8333, 0.6667, 0.1702], ["C", 0.8333, 0.1667, 0.1702], ["Si", 1.0, 0.5, 0.2096], ["Si", 0.1667, 0.8333, 0.2096], ["Si", 0.0, 0.0, 0.2096], ["Si", 0.1667, 0.3333, 0.2096], ["Si", 0.3333, 0.6667, 0.2096], ["Si", 0.3333, 0.1667, 0.2096], ["Si", 0.5, 0.5, 0.2096], ["Si", 0.6667, 0.8333, 0.2096], ["Si", 0.5, 1.0, 0.2096], ["Si", 0.6667, 0.3333, 0.2096], ["Si", 0.8333, 0.6667, 0.2096], ["Si", 0.8333, 0.1667, 0.2096], ["C", 0.1667, 0.6667, 0.2228], ["C", 0.3333, 0.0, 0.2228], ["C", 0.1667, 0.1667, 0.2228], ["C", 0.3333, 0.5, 0.2228], ["C", 0.5, 0.8333, 0.2228], ["C", 0.5, 0.3333, 0.2228], ["C", 0.6667, 0.6667, 0.2228], ["C", 0.8333, 0.0, 0.2228], ["C", 0.6667, 0.1667, 0.2228], ["C", 0.8333, 0.5, 0.2228], ["C", 0.0, 0.8333, 0.2228], ["C", 0.0, 0.3333, 0.2228], ["H", 0.1667, 0.6667, 0.2451], ["H", 0.3333, 0.0, 0.2451], ["H", 0.1667, 0.1667, 0.2451], ["H", 0.3333, 0.5, 0.2451], ["H", 0.5, 0.8333, 0.2451], ["H", 0.5, 0.3333, 0.2451], ["H", 0.6667, 0.6667, 0.2451], ["H", 0.8333, 0.0, 0.2451], ["H", 0.6667, 0.1667, 0.2451], ["H", 0.8333, 0.5, 0.2451], ["H", 0.0, 0.8333, 0.2451], ["H", 0.0, 0.3333, 0.2451], ["O", 0.1399, 0.3258, 0.7066], ["O", 0.1526, 0.8256, 0.9665], ["O", 0.6403, 0.3169, 0.9676], ["Ta", 0.005, 0.6861, 0.9407], ["Nb", 0.8431, 0.4956, 0.628], ["Nb", 0.4276, 0.956, 0.8458], ["O", 0.1652, 0.4382, 0.6471], ["Nb", 0.7292, 0.1967, 0.6805], ["O", 0.8387, 0.5217, 0.9189], ["O", 0.3696, 0.1014, 0.758], ["O", 0.5365, 0.4152, 0.7735], ["Nb", 0.361, 0.5104, 0.6318], ["O", 0.1637, 0.1633, 0.9152], ["O", 0.4881, 0.6811, 0.6496], ["O", 0.3205, 0.4998, 0.9175], ["O", 0.878, 0.1785, 0.6051], ["O", 0.7858, 0.8808, 0.8563], ["O", 0.6702, 0.3154, 0.8756], ["O", 0.5826, 0.9462, 0.8608], ["O", 0.1534, 0.3488, 0.966], ["Ta", 0.541, 0.8201, 0.7721], ["O", 0.5059, 0.511, 0.9617], ["O", 0.9891, 0.6307, 0.6536], ["O", 0.5434, 0.1457, 0.6993], ["O", 0.0276, 0.842, 0.9194], ["O", 0.7506, 0.0204, 0.7787], ["O", 0.3488, 0.661, 0.6049], ["O", 0.3369, 0.0322, 0.9237], ["O", 0.6399, 0.7007, 0.9085], ["O", 0.3182, 0.1496, 0.6054], ["Nb", 0.3976, 0.0328, 0.7245], ["O", 0.0232, 0.0109, 0.9663], ["O", 0.994, 0.1267, 0.8218], ["Nb", 0.1587, 0.0324, 0.9364], ["O", 0.854, 0.667, 0.9661], ["O", 0.832, 0.6429, 0.6058], ["Nb", 0.127, 0.5612, 0.8473], ["O", 0.5002, 0.3291, 0.92], ["O", 0.8688, 0.3771, 0.7034], ["O", 0.652, 0.8503, 0.6056], ["O", 0.5424, 0.8863, 0.9146], ["O", 0.5451, 0.331, 0.8263], ["O", 0.5089, 0.4707, 0.8796], ["Ta", 0.5039, 0.1799, 0.9404], ["O", 0.3354, 0.1626, 0.9662], ["O", 0.352, 0.7683, 0.7907], ["O", 0.6234, 0.0122, 0.6565], ["O", 0.2882, 0.1973, 0.7998], ["O", 0.5199, 0.019, 0.9652], ["O", 0.1965, 0.4377, 0.8469], ["O", 0.1583, 0.8543, 0.6043], ["O", 0.673, 0.1842, 0.9221], ["O", 0.8825, 0.8305, 0.8041], ["O", 0.139, 0.6422, 0.9219], ["O", 0.4045, 0.6172, 0.7599], ["O", 0.9585, 0.4738, 0.8686], ["Nb", 0.3074, 0.3173, 0.6951], ["O", 0.6854, 0.3517, 0.6043], ["O", 0.4492, 0.4643, 0.7158], ["Ta", 0.4797, 0.2296, 0.7897], ["O", 0.7539, 0.1094, 0.7138], ["O", 0.8135, 0.0145, 0.9117], ["Nb", 0.0438, 0.4284, 0.7183], ["O", 0.8237, 0.1582, 0.9668], ["Ta", 0.6746, 0.8721, 0.889], ["Nb", 0.2256, 0.575, 0.7797], ["O", 0.2191, 0.4075, 0.794], ["Nb", 0.8132, 0.9299, 0.8174], ["Ta", 0.029, 0.2495, 0.6337], ["O", 0.6041, 0.809, 0.8081], ["O", 0.3049, 0.642, 0.9654], ["Nb", 0.19, 0.2646, 0.8229], ["O", 0.2672, 0.7639, 0.8518], ["O", 0.9989, 0.9889, 0.6038], ["Nb", 0.5194, 0.8644, 0.6317], ["O", 0.6638, 0.7627, 0.7529], ["O", 0.1553, 0.9239, 0.6598], ["O", 0.251, 0.8681, 0.7082], ["O", 0.2865, 0.2441, 0.8531], ["O", 0.8984, 0.2111, 0.6627], ["O", 0.9812, 0.4823, 0.605], ["O", 0.9442, 0.2955, 0.7516], ["Ta", 0.4919, 0.3032, 0.8635], ["O", 0.6532, 0.2373, 0.7698], ["O", 0.6685, 0.8615, 0.9654], ["Ta", 0.4985, 0.5114, 0.9205], ["Ta", 0.5917, 0.5599, 0.7453], ["O", 0.4821, 0.4931, 0.6046], ["Nb", 0.1571, 0.0065, 0.626], ["Ta", 0.6856, 0.0129, 0.9419], ["O", 0.4846, 0.9756, 0.6045], ["Ta", 0.7511, 0.1521, 0.753], ["O", 0.5213, 0.9607, 0.7458], ["O", 0.0085, 0.5139, 0.9662], ["O", 0.1502, 0.593, 0.694], ["O", 0.3255, 0.8003, 0.6511], ["O", 0.7414, 0.3498, 0.6562], ["O", 0.1832, 0.3415, 0.6027], ["Nb", 0.1705, 0.7523, 0.6728], ["O", 0.4051, 0.0841, 0.867], ["O", 0.7417, 0.5659, 0.7304], ["O", 0.0854, 0.5561, 0.8103], ["O", 0.3054, 0.1555, 0.7063], ["Nb", 0.1628, 0.4928, 0.9401], ["O", 0.3801, 0.3839, 0.6589], ["O", 0.1218, 0.5693, 0.7482], ["Nb", 0.8333, 0.3717, 0.9007], ["O", 0.9845, 0.3552, 0.9179], ["O", 0.4682, 0.0566, 0.8122], ["O", 0.1126, 0.1456, 0.6475]]}, "definitions": "The barrier for holes is the channel's valence edge less the insulator's, and that for electrons is the insulator's conduction edge less the channel's. By our own rule, the glass's valence edge passes over one filled level for every 20 anions, which in oxides usually puts it 0.2 to 0.7 eV under the highest, and with nitrogen can put it further. Its conduction edge passes over up to as many empty levels that are spread over fewer than ten atoms.", "run_times": ["r²SCAN and HSE06 on the channel's crystal (8 atoms): 8 s on 16 vCPUs (Intel Xeon).", "melt, quench and vibrations of the glass with PET-MAD, 6 runs (98 atoms): 1,903 to 2,252 s each on 4 vCPUs (AMD EPYC).", "r²SCAN relaxation of the glass in the DFT code, 6 runs (98 atoms): 242 to 1,054 s each on 16 vCPUs (AMD EPYC, Intel Xeon).", "levels of the glass in the DFT code, once with HSE06 and twice with dielectric-dependent PBE0, 6 runs (98 atoms): 221 to 472 s each on 16 vCPUs (AMD EPYC, Intel Xeon).", "melt and quench of the insulator on the channel with PET-MAD, 10 runs (278 atoms): 1,050 to 1,854 s each on 16 vCPUs (AMD EPYC).", "r²SCAN relaxation of the stack in the DFT code, 10 runs (374 atoms): 316 to 872 s each on 16 vCPUs (Intel Xeon)."]}